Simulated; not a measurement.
{"formula": "Zr6Fe5Co", "space_group": "Immm", "property": "electric field gradients and quadrupole couplings", "method": {"name": "r²SCAN", "program": "dft", "known_error": "In our tests on 74 crystals, none a known magnet or with a U, 83 quadrupole couplings lay typically 10% from the measured ones, but small ones can be far off, and in four salts with nearly degenerate d orbitals Fe's Mössbauer splittings were mostly 1.6 to 3 times too large."}, "notes": ["The gradients are for atoms at rest. Vzz is the tensor's principal value of largest size. A coupling is the size of eQVzz/h, for the isotope's tabulated quadrupole moment Q (Stone, IAEA, INDC(NDS)-0833, 2021). A site's number counts its element's sites in the structure's order.", "The gradients are those of the magnetic state, whose order, uneven filling of the orbitals or slight distortion can give a site a gradient or an asymmetry that the structure's symmetry forbids. Where it makes a site's atoms differ, the largest is given. An NQR line leaves out the hyperfine field of that order, which would split it.", "The remaining notes are on the crystal's structure and ground state.", "r²SCAN puts the magnetic metals Cr, Fe and Co too low in energy beside many of their compounds, so one that has been made can seem unstable, most of all where that element is among its competing phases.", "r²SCAN can give a metal moments that are too large, or that the real one lacks, and can choose the wrong order."], "caution": "Some of these results are doubtful; see the notes after them.", "structure": {"cell": {"a": 4.534, "b": 6.293, "c": 13.611}, "sites": [["Zr", "4g", 0, 0.2481, 0], ["Zr", "8l", 0, 0.2509, 0.3325], ["Fe", "2b", 0, 0.5, 0.5], ["Fe", "4i", 0, 0, 0.1661], ["Fe", "4j", 0.5, 0, 0.3337], ["Co", "2c", 0.5, 0.5, 0]], "relaxed_in": "r²SCAN", "starting_structure": "a calculated one from the Alexandria database"}, "values": {"sites": {"Zr1": {"Vzz_1e21_V_per_m2": 1.51, "asymmetry": 0.91, "isotope": "91Zr", "quadrupole_coupling_size_MHz": 6.44, "highest_NQR_line_MHz": 1.73}, "Zr2": {"Vzz_1e21_V_per_m2": 1.8, "asymmetry": 0.3, "isotope": "91Zr", "quadrupole_coupling_size_MHz": 7.67, "highest_NQR_line_MHz": 2.26}, "Fe1": {"Vzz_1e21_V_per_m2": 0.04, "asymmetry": 0.14}, "Fe2": {"Vzz_1e21_V_per_m2": -0.95, "asymmetry": 0.01}, "Fe3": {"Vzz_1e21_V_per_m2": -1.08, "asymmetry": 0.03}, "Co": {"Vzz_1e21_V_per_m2": -1.05, "asymmetry": 0.11, "Vzz_axis": "along b", "isotope": "59Co", "quadrupole_coupling_size_MHz": 10.7, "highest_NQR_line_MHz": 2.29}}}, "ground_state": {"method": "r²SCAN", "program": "dft", "energy_above_hull_meV_per_atom": 97, "magnetic_order": "antiferromagnetic"}, "notes_on_the_results": {"notes": ["By Löwdin's projections, Co's d orbitals hold 7.80 electrons, and dxy + dx²−y² − (dxz + dyz)/2 − dz² is +0.01, with z along the axis of Vzz. These counts move charge from anions to cations, so they compare only between sites with like neighbours, and to about 0.03 electron. A positive imbalance makes Vzz more positive, but uneven p orbitals, which aren't counted, often outweigh it.", "At Zr1, Zr2, Fe1, Fe2 and Fe3, a coarser mesh of k-points may change the gradient by up to a quarter, or by 0.04 × 10²¹ V/m² where it is small.", "Where the asymmetry is near 1, Vzz's sign and axis say little."]}, "run_times": {"this_property": ["r²SCAN single point with electric field gradients, 2 runs (24 atoms, spin-polarised): 2.9 min (240 k-points) and 5.9 min (480 k-points) on 16 vCPUs (Intel Xeon).", "r²SCAN single point (24 atoms, 240 k-points, spin-polarised): 4.8 min on 16 vCPUs (Intel Xeon).", "Together these used 3.6 vCPU-hours."]}}